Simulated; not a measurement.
{"material": "amorphous Ta₅₈Si₂₅Hf₁₇ oxide", "nominal_atomic_percent": {"Hf": 5.17, "O": 69.6, "Si": 7.6, "Ta": 17.63}, "how_its_cells_were_made": "The learned potential PET-MAD-S 1.6 cooled 6 melts of about 102 atoms (starting temperature 4300 to 4500 K) at 95 to 99 K/ps, with its pressure corrected to DFT's, to 45% of their starting temperature, and then to 300 K in a few ps. VASP, in r²SCAN+rVV10 without spin, then relaxed each glass's atoms and volume at 0 K. Springs kept the hot anions from pairing. So fast a quench leaves more disorder than a real glass has, and the composition may really crystallise or unmix.", "cell": "Number 5 of 6. One cell's values scatter about the glass's.", "atoms_in_the_cell": {"Hf": 5, "O": 71, "Si": 8, "Ta": 18}, "structure": {"method": "A learned potential's quench, last relaxed in r²SCAN+rVV10 by our DFT code.", "cubic_cell_side_angstrom": 11.528, "positions_angstrom": {"Hf": [[1.72, 11.28, 7.92], [9.8, 10.11, 4.47], [3.48, 9.8, 10.69], [8.08, 6.8, 9.45], [10.45, 5.04, 8.38]], "O": [[10.07, 2.92, 4.45], [0.46, 9.66, 8.57], [5.59, 10.38, 2.96], [7.46, 3.7, 4.65], [10.28, 7.18, 9.26], [11.36, 0.48, 7.32], [4.5, 2.57, 0.38], [10.75, 9.35, 11.28], [3.01, 6.75, 2.92], [9.56, 10.18, 6.47], [8.54, 5.97, 7.69], [4.19, 5.91, 8.18], [3.17, 4.06, 10.19], [9.05, 4.96, 1.53], [0.36, 7.53, 1.47], [5.69, 10.46, 5.46], [1.84, 9.24, 2.41], [4.91, 3.11, 8.14], [5.47, 1.47, 9.89], [6.49, 7.96, 2.01], [1.84, 8.98, 11.46], [4.71, 8.39, 7.31], [6.23, 7.24, 9.09], [4.71, 3.25, 5.43], [8.41, 8.81, 9.54], [3.77, 8.16, 9.63], [2.51, 4.14, 6.94], [9.58, 10.81, 9.0], [11.22, 6.07, 6.89], [10.76, 8.43, 4.83], [10.64, 10.15, 2.6], [9.36, 3.8, 6.84], [5.13, 1.94, 3.18], [9.02, 4.94, 9.98], [0.04, 4.95, 0.8], [10.49, 0.55, 4.6], [7.93, 9.76, 4.04], [4.24, 8.43, 0.89], [9.25, 7.56, 1.88], [6.32, 4.41, 10.55], [2.59, 11.11, 9.64], [7.16, 0.7, 4.18], [0.78, 0.06, 0.84], [5.73, 10.02, 10.69], [9.22, 1.32, 2.37], [1.33, 2.67, 0.25], [6.41, 0.42, 1.18], [1.51, 6.97, 5.05], [0.19, 1.98, 2.55], [0.49, 4.9, 9.66], [6.27, 5.23, 6.49], [6.85, 11.27, 8.5], [7.73, 6.63, 11.51], [2.36, 6.06, 0.28], [4.11, 10.94, 0.84], [0.88, 2.34, 5.7], [6.43, 1.64, 6.5], [11.2, 5.62, 3.55], [2.32, 10.18, 6.37], [7.67, 9.34, 0.49], [3.72, 8.49, 4.74], [4.22, 11.39, 7.46], [8.94, 2.69, 11.25], [3.89, 5.94, 5.31], [2.2, 1.71, 7.92], [8.33, 0.21, 11.04], [7.08, 3.09, 1.27], [9.11, 6.19, 5.04], [9.1, 1.21, 7.05], [11.53, 3.28, 7.71], [2.68, 1.35, 2.08]], "Si": [[7.85, 7.8, 1.14], [4.71, 7.37, 8.62], [9.84, 11.36, 7.49], [1.23, 1.53, 1.4], [3.03, 7.03, 4.51], [1.53, 2.89, 7.09], [10.4, 1.7, 3.43], [6.64, 10.7, 4.17]], "Ta": [[6.22, 2.35, 4.73], [8.07, 4.35, 0.07], [8.02, 1.49, 0.95], [10.53, 9.06, 9.49], [5.76, 9.62, 1.23], [4.51, 1.19, 1.58], [4.35, 4.7, 6.66], [2.47, 7.65, 1.33], [4.11, 9.67, 6.15], [0.39, 9.78, 1.33], [1.49, 4.49, 11.11], [4.87, 3.31, 10.11], [5.51, 1.06, 8.0], [10.62, 6.12, 1.87], [8.09, 5.03, 6.03], [11.16, 6.69, 5.15], [7.51, 10.42, 10.05], [10.52, 2.25, 6.22]]}}, "density": {"method": "The volume that VASP's r²SCAN+rVV10 gave after the learned potential's quench.", "known_error": "It was 4% from the measured density (root mean square) in 45 oxide glasses and dense films.", "g_per_cm3": 5.97}, "thermal_conductivity": {"method": "Calculated by the harmonic theory of Allen and Feldman, in r²SCAN+rVV10 without spin, by our plane-wave PAW DFT code. That relaxed the cell's atoms again at its volume, to 0.003 eV/Å, and found its force constants by perturbation theory, at 500 eV and Γ. They were interpolated to 4×4×4 wavevectors, with the long-ranged forces of the Born charges. A mode's diffusivity sums its couplings to the others by the heat flux, and we gave that sum's delta function a Gaussian's standard deviation of 1.1 meV, which is four spacings of the lower half of the modes. The modes have Bose–Einstein statistics, and the structure is frozen at every temperature. Anharmonicity, the long free paths of sound waves, any electrons' heat and a film's interfaces are left out.", "known_error": "It usually reads low, and it failed its check on films. For about 55 bulk oxide glasses at room temperature, it gave a median 0.8 of the measured value, and 0.65 to 1.1 for eight in ten. About a quarter of those were measured as diffusivities, which we multiplied by our own heat capacities. For 19 oxide and nitride films the median was 0.8 too, but that range was 0.5 to 1.6, and it predicted the changes between one laboratory's films no better than assuming none. In–Zn and In–Ga–Zn oxides read 0.45 to 0.75, and no oxide of Hf or Zr could be checked. Other temperatures are nearly unchecked, and the cold values can be much lower still, as Si₃N₄'s was at 100 K.", "at_300_k_w_per_m_k": 0.578, "along_x_y_and_z_at_300_k_w_per_m_k": [0.608, 0.564, 0.562], "by_temperature_w_per_m_k": {"100 K": 0.325, "150 K": 0.422, "200 K": 0.489, "250 K": 0.539, "300 K": 0.578, "400 K": 0.632, "500 K": 0.665, "600 K": 0.687}}, "dielectric_response": {"method": "Perturbation theory in r²SCAN+rVV10 by our DFT code, on a shifted 2×2×2 mesh, with the ions' part from the harmonic modes at Γ. One soft mode can dominate that part in a cell.", "known_error": "These weren't themselves checked against measurements. In 356 oxide cells both constants were a median 2% above those of a method in VASP, whose static constant erred by about 25% against measured oxides. That one was 1.6 to 1.8 times too high for five of nine films with much La or Zr, and only 0.4 to 0.6 of the four highest measured constants, those of Nb₂O₅, SrTa₂O₆, LaLuO₃ and a bismuth borate.", "electronic_dielectric_constant": 3.44, "static_dielectric_constant": 10.8, "mean_born_charges_e": {"Hf": 5.0, "O": -2.22, "Si": 3.82, "Ta": 5.67}}, "run_times": ["r²SCAN+rVV10 relaxation, perturbation theory with a field and Allen–Feldman sums in our DFT code (102 atoms): 698 s on 16 vCPUs (AMD EPYC)."]}